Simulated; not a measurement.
{"formula": "Pt2ScO6", "space_group": "P-31m", "property": "magnetic ordering temperature, exchange couplings and magnons", "method": {"name": "r²SCAN linear response, with a classical Monte Carlo", "program": "The DFT code and UppASD 6.0.2", "known_error": "Our tests had too few crystals with such spins to give its error, but a weak ferromagnet's temperature can be over ten times too high."}, "notes": ["These values belong to the calculated collinear order, which may well not be the real one, and another order would have others.", "The spins are turned slightly, with all the electrons free to relax, and the energy is mapped on E = −Σ J e·e over pairs of unit vectors, so a positive J favours parallel spins.", "The response is on a k-mesh of 1,100 points, with 102 empty bands and a smearing of 0.1 eV.", "The Curie–Weiss temperature is much rougher than an ordering temperature, and can have the wrong sign where couplings compete.", "The values leave out spin–orbit coupling.", "The remaining notes are on the crystal's structure and ground state.", "Without a U, r²SCAN can turn an insulating oxide or halide with moments into a metal.", "r²SCAN can give a metal moments that are too large, or that the real one lacks, and can choose the wrong order."], "caution": "Some of these results are doubtful; see the notes after them.", "structure": {"cell": {"a": 5.151, "c": 4.454}, "sites": [["Pt", "2c", "1/3", "2/3", 0], ["Sc", "1b", 0, 0, 0.5], ["O", "6k", 0.3456, 0, 0.2375]], "relaxed_in": "r²SCAN", "starting_structure": "a calculated one from the Alexandria database"}, "values": {"curie_temperature_K": null}, "ground_state": {"method": "r²SCAN", "program": "dft", "energy_above_hull_meV_per_atom": 93, "magnetic_order": "ferromagnetic"}, "notes_on_the_results": {"notes": ["None of the figures below is given as a value, since its spins lie on molecules or small clusters, whose atoms turn together, and the model takes each atom for a spin of its own.", "An oxide or a halide without a gap is often a false metal, whose couplings can be far from the real crystal's.", "In this calculation it is a metal. Its spins are Pt 0.21 and O 0.09 μB, with what they induce around them.", "The chief couplings in meV, each with the first atom's number of such neighbours: Pt–O +3.23 (6 at 1.99 Å), +1.73 (6 at 3.79 Å), +0.97 (6 at 4.72 Å); O–O −0.42 (1 at 2.65 Å), +0.53 (2 at 2.77 Å), +5.13 (1 at 2.83 Å), −0.02 (4 at 2.92 Å), +0.12 (2 at 2.94 Å), +0.85 (2 at 3.08 Å); Pt–Pt +2.59 (3 at 2.97 Å). They are chosen by strength, number and nearness, and the strongest left out is Pt–Pt +1.66 (2 at 4.45 Å).", "All of one atom's couplings add up to: Pt +48.3, O +19.5 meV. The model fades them out between 7 and 14 Å, and each sum is of the faded ones, though the chief couplings are given whole.", "In the model this order is stable against every small turn, so no spiral, canting or other order lies lower.", "In a classical Monte Carlo (UppASD) it orders at 94 K, against 120 K in mean field. Moments this small change their size as they turn, which the model leaves out, so the temperatures may be wrong by a factor of two or more. The Curie–Weiss temperature is +120 K.", "Magnons, by UppASD's linear spin-wave theory without anisotropy: their band is 595 meV wide, and the stiffness D of ħω = Dq² is 471 meV Å². That is an exchange stiffness A of 1.8 pJ/m. The higher magnons would be broadened by the electrons' spin flips. The model holds these small moments at a fixed size, so its magnons may be far off.", "The remaining notes are on the crystal's structure and ground state.", "The Pt ions lie on a symmetry axis and, by a rough count from the net moment, may have their d level partly filled. Uniform strains that split it led to no clearly lower state, but no run started from a Jahn–Teller distortion that alternates from ion to ion. So r²SCAN could have missed a gap that needs such a distortion, or an order of the orbitals or charges.", "Spin–orbit coupling takes the ground state's density of states at the Fermi level from 0.48 to 0.63 per eV per atom. So large a change may come from a sharp peak, and is then unreliable."]}, "run_times": {"this_property": ["r²SCAN single point (9 atoms, 150 k-points, spin-polarised, light settings): 8 s on 4 vCPUs (Intel Xeon).", "r²SCAN single point with exchange couplings (9 atoms, 1,100 k-points, spin-polarised): 32 min on 16 vCPUs (AMD EPYC).", "UppASD, classical Heisenberg Monte Carlo temperature scan with the model's ground state and spin waves (8 spins and 3,657 couplings per cell, supercells of some thousands of spins): 36 s on 16 vCPUs (AMD EPYC).", "Together these used 8.6 vCPU-hours."]}}